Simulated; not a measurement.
{"material": "BePd on c-BN(110)", "family": "contacts to nitride semiconductors", "design": {"semiconductor": "c-BN", "face": "(110)", "contact": "BePd"}, "name": "BePd on c-BN(110)", "semiconductor": "c-BN", "semiconductor_face": "(110)", "contact": "BePd", "contact_structure": "relaxed from COD 9008808", "contact_space_group": "Pm-3m", "spin": "none, so any magnetic order is left out", "terminating_element": null, "segregated_element": null, "method": "Periodic cells of alternating semiconductor and contact, each with two interfaces and its own orientation of the contact, which takes the strain. The learned potential PET-MAD chose each cell's endings and arrangement. Our DFT code then relaxed all but the semiconductor's middle in r²SCAN (PAW, 480 eV). A barrier joins r²SCAN's Fermi level to the bulk's HSE06 band edges through the electrostatic potential in that middle, with spin–orbit coupling in the valence edge. It and the interface energy are means of the cell's two interfaces. The interface energy is against the bulk semiconductor and the strained contact, whose strain energy is the learned potential's, at the chemical potentials given, which are in the middle of any range that is left free, and against the pure element for any added atoms. That with no reservoir has each cell at the potentials that favour it least, of those that the two crystals allow. A relaxation has settled once its forces are under 0.12 eV/Å and the next step promises under 0.03 eV, or once they are under 0.35 eV/Å and two steps have gained under 0.03 eV.", "check_against_measurements": {"summary": "This method failed its comparison with measurements on such contacts. Against published electron barriers of 13 contacts on GaN and AlN, it was 1.16 eV off (root mean square), though studies of n-type and p-type layers differ by more than that among themselves. Within one study, the difference between two contacts was 1.00 eV off, which is worse than the 0.42 eV of predicting none. AlGaN₂, BN, most compounds and interface energies are unchecked. That comparison came before the search was made to favour stoichiometric faces, and a rerun of most of its cases was still worse than predicting none. The calculated gaps of GaN and AlN are 3.15 and 5.61 eV, against a measured 3.43 (Liu et al., MRS Proceedings) and 6.02 (Physical Review B 82, 075208, 2010). So these values are this method's, and aren't known to be a real contact's.", "properties": {}}, "notes": ["every interface is clean and at 0 K; the search lets the outer 3 to 4 Å of each crystal mix, which for a reactive metal can take up most or all of the contact, as that may be only 11 Å thick", "the search is short and can miss the lowest arrangement, and the barriers have no image lowering or band bending", "the k-mesh is shifted to leave out the zone's centre, so states at a band's very edge aren't sampled; a negative barrier means that the Fermi level lies in the band, and its size is rough", "VASP supplied the band edges' small steps from the k-mesh to the true extrema, and the spin–orbit shift", "in choosing the cells, any more or less N than a stoichiometric face has was priced at whichever end of the semiconductor's range of chemical potentials favours it least"], "caution": "Some of these results are doubtful; see the notes after them.", "electron_barrier_eV": 2.47, "hole_barrier_eV": 3.31, "hse06_band_gap_eV": 5.78, "interface_energy_J_per_m2": 3.77, "interface_energy_with_no_reservoir_J_per_m2": 4.2, "values_are": "means over the cells", "cells_without_a_result": 0, "barrier_standard_error_eV": 0.19, "barrier_standard_error_is": "from the 0.27 eV by which such a contact's cells usually scatter", "chemical_potentials_against_the_elements_eV": {"B": -1.32, "N": -1.32, "Be": -0.58, "Pd": -0.58}, "cells": [{"contact_face": "(100)", "contact_strains_percent": [1.6, -4.2], "area_angstrom2": 46.2, "formula": "B80Be24N80Pd30", "electron_barrier_eV": 2.56, "hole_barrier_eV": 3.22, "interface_energy_J_per_m2": 3.92, "rough_electron_barriers_at_the_semiconductors_upper_and_lower_faces_from_the_field_in_its_middle_eV": [2.64, 2.49], "k_mesh": [4, 4, 1], "largest_force_eV_per_angstrom": 0.161, "relaxation_settled": false, "thickest_mixed_layer_angstrom": 0.0, "contact_atoms": 54, "contact_atoms_over_3.6_angstrom_from_the_semiconductors": 38, "structure_from_the_learned_potential": {"lattice_angstrom": [[-5.11, 3.613, 0.0], [-2.555, -7.227, 0.0], [1.27, -0.608, 34.722]], "species": ["Pd", "Pd", "Pd", "Pd", "Pd", "Pd", "Be", "Be", "Be", "Be", "Be", "Be", "Pd", "Pd", "Pd", "Pd", "Pd", "Pd", "N", "N", "N", "N", "N", "B", "B", "B", "B", "B", "N", "N", "B", "B", "N", "N", "N", "B", "B", "B", "N", "N", "N", "N", "N", "B", "B", "B", "B", "B", "B", "N", "B", "B", "B", "B", "N", "N", "N", "N", "B", "N", "N", "B", "B", "N", "B", "B", "N", "N", "N", "N", "N", "N", "N", "B", "B", "B", "B", "B", "N", "N", "N", "N", "N", "B", "B", "B", "B", "B", "N", "N", "N", "N", "N", "B", "B", "B", "B", "B", "N", "N", "N", "N", "N", "B", "B", "B", "B", "B", "N", "N", "N", "N", "N", "B", "B", "B", "B", "B", "N", "N", "N", "N", "N", "B", "B", "B", "B", "B", "N", "B", "B", "B", "B", "N", "N", "B", "N", "N", "N", "B", "N", "N", "B", "N", "B", "B", "N", "B", "B", "B", "B", "B", "B", "N", "N", "N", "N", "N", "B", "B", "N", "B", "B", "N", "B", "N", "N", "N", "B", "B", "B", "B", "B", "N", "N", "N", "N", "N", "Pd", "Pd", "Pd", "Pd", "Pd", "Pd", "Be", "Be", "Be", "Be", "Be", "Be", "Pd", "Pd", "Pd", "Pd", "Pd", "Pd", "Be", "Be", "Be", "Be", "Be", "Be", "Pd", "Pd", "Pd", "Pd", "Pd", "Pd", "Be", "Be", "Be", "Be", "Be", "Be"], "cartesian_positions_angstrom": [[-3.153, -6.24, -14.55], [-1.872, -2.624, -14.544], [-4.43, 2.205, -14.527], [-5.708, -1.412, -14.522], [-4.42, -3.827, -14.505], [-3.153, -0.218, -14.506], [-2.529, -4.441, -13.056], [-6.336, -3.199, -13.049], [-2.522, 1.583, -13.047], [-5.044, 0.413, -13.05], [-1.259, -0.818, -13.046], [-3.77, -2.041, -13.032], [-5.674, -1.395, -11.75], [-4.489, -3.841, -11.72], [-4.464, 2.198, -11.74], [-3.089, -0.21, -11.716], [-3.147, -6.212, -11.718], [-1.859, -2.636, -11.699], [-2.578, -0.971, -9.58], [-5.088, -4.579, -9.563], [-5.102, 2.635, -9.56], [-2.539, -4.576, -9.529], [-5.11, -0.995, -9.549], [-1.286, -1.686, -9.431], [-3.82, 1.938, -9.402], [-3.81, -5.293, -9.398], [-6.386, -1.674, -9.365], [-3.838, -1.664, -9.333], [-1.276, 0.862, -8.325], [-3.829, 0.866, -8.326], [-2.555, -0.012, -8.306], [-2.549, -3.62, -8.291], [-1.274, -2.733, -8.316], [-6.387, -2.752, -8.318], [-3.829, -2.74, -8.304], [-2.552, -7.244, -8.309], [-5.111, -0.006, -8.32], [-5.103, -3.627, -8.306], [-5.105, 2.695, -7.018], [-2.553, -0.916, -7.018], [-5.112, -0.911, -7.02], [-5.109, -4.536, -7.018], [-2.554, -4.533, -7.009], [-3.828, -5.431, -6.993], [-3.833, 1.794, -6.995], [-1.272, -1.808, -6.988], [-6.389, -1.819, -6.988], [-3.83, -1.808, -6.977], [-7.666, -3.616, -5.734], [-3.832, -6.328, -5.748], [-2.555, 0.002, -5.734], [-5.11, -0.001, -5.729], [-2.551, -3.616, -5.726], [-5.106, -3.616, -5.732], [-3.835, 0.899, -5.744], [-1.275, -2.713, -5.742], [-3.833, -2.715, -5.741], [-6.385, -2.722, -5.748], [-3.832, 1.812, -4.46], [-5.11, -0.905, -4.468], [-2.556, -0.901, -4.469], [-6.385, -1.809, -4.463], [-3.828, -5.423, -4.459], [-5.11, 2.713, -4.468], [-3.83, -1.805, -4.458], [-1.275, -1.801, -4.459], [-2.554, -4.52, -4.462], [-5.104, -4.519, -4.471], [-3.832, -2.71, -3.194], [-3.832, 0.903, -3.194], [-1.278, -2.71, -3.194], [-3.832, -6.323, -3.194], [-6.387, -2.71, -3.194], [-2.555, 0.0, -3.194], [-5.11, -3.613, -3.194], [0.0, 0.0, -3.194], [-2.555, -3.613, -3.194], [-5.11, 0.0, -3.194], [-2.555, -0.903, -1.916], [-5.11, -4.517, -1.916], [-5.11, 2.71, -1.916], [-2.555, -4.517, -1.916], [-5.11, -0.903, -1.916], [-3.832, -5.42, -1.916], [-3.832, -1.807, -1.916], [-6.387, -1.807, -1.916], [-1.278, -1.807, -1.916], [-3.832, 1.807, -1.916], [-3.832, -6.323, -0.639], [-3.832, -2.71, -0.639], [-6.387, -2.71, -0.639], [-1.278, -2.71, -0.639], [-3.832, 0.903, -0.639], [-2.555, -3.613, -0.639], [-2.555, 0.0, -0.639], [-5.11, 0.0, -0.639], [-2.555, -7.227, -0.639], [-5.11, -3.613, -0.639], [-2.555, -4.517, 0.639], [-2.555, -0.903, 0.639], [-5.11, -0.903, 0.639], [-5.11, 2.71, 0.639], [-5.11, -4.517, 0.639], [-1.278, -1.807, 0.639], [-3.832, -5.42, 0.639], [-3.832, 1.807, 0.639], [-6.387, -1.807, 0.639], [-3.832, -1.807, 0.639], [-1.278, -2.71, 1.916], [-3.832, -6.323, 1.916], [-3.832, 0.903, 1.916], [-6.387, -2.71, 1.916], [-3.832, -2.71, 1.916], [-2.555, -7.227, 1.916], [-2.555, -3.613, 1.916], [-5.11, -3.613, 1.916], [-5.11, 0.0, 1.916], [-2.555, 0.0, 1.916], [-5.11, 2.71, 3.194], [-2.555, -4.517, 3.194], [-5.11, -4.517, 3.194], [-5.11, -0.903, 3.194], [-2.555, -0.903, 3.194], [-6.387, -1.807, 3.194], [-1.278, -1.807, 3.194], [-3.832, -1.807, 3.194], [-3.832, 1.807, 3.194], [-3.832, -5.42, 3.194], [-3.834, -6.324, 4.466], [-5.119, -3.612, 4.454], [-2.554, -0.002, 4.458], [-2.557, -7.229, 4.462], [-2.562, -3.613, 4.459], [-1.285, -2.714, 4.464], [-3.842, -2.713, 4.466], [-5.113, 0.002, 4.459], [-3.833, 0.9, 4.472], [-6.394, -2.708, 4.468], [-5.118, -4.519, 5.742], [-3.835, -5.421, 5.732], [-2.56, -4.518, 5.746], [-2.555, -0.909, 5.745], [-3.836, 1.802, 5.735], [-5.11, 2.701, 5.744], [-3.835, -1.804, 5.73], [-1.277, -1.812, 5.732], [-5.118, -0.909, 5.744], [-6.395, -1.805, 5.73], [-5.111, -3.611, 6.981], [-2.552, -0.006, 6.989], [-7.664, -3.619, 6.983], [-2.56, -3.622, 7.002], [-5.111, -0.006, 6.994], [-3.832, -6.336, 7.01], [-3.832, 0.887, 7.018], [-6.388, -2.715, 7.011], [-3.835, -2.717, 7.019], [-1.283, -2.725, 7.024], [-3.831, -5.436, 8.302], [-3.829, 1.795, 8.302], [-5.107, -4.554, 8.3], [-3.835, -1.803, 8.302], [-1.278, -1.812, 8.313], [-2.556, -0.934, 8.322], [-6.394, -1.805, 8.307], [-2.564, -4.548, 8.322], [-5.108, 2.67, 8.31], [-5.113, -0.93, 8.328], [-5.117, -3.467, 9.319], [-2.561, -7.093, 9.359], [-2.54, 0.13, 9.401], [-5.105, 0.141, 9.404], [-2.565, -3.5, 9.43], [-1.269, 0.841, 9.541], [-6.392, -2.799, 9.534], [-1.281, -2.778, 9.557], [-3.817, 0.849, 9.56], [-3.853, -2.776, 9.566], [-3.147, -4.442, 11.703], [-1.883, -0.794, 11.722], [-4.38, -2.018, 11.72], [-3.217, 1.58, 11.727], [-5.75, 0.391, 11.739], [-6.963, -3.204, 11.747], [-5.059, -3.848, 13.032], [-2.548, -2.628, 13.045], [-6.331, -1.396, 13.044], [-3.813, -0.225, 13.045], [-5.068, 2.219, 13.044], [-3.818, -6.249, 13.054], [-3.152, 1.59, 14.517], [-4.439, -2.028, 14.519], [-6.995, -3.222, 14.514], [-5.718, 0.395, 14.517], [-3.159, -4.434, 14.548], [-1.885, -0.823, 14.553], [-5.074, -3.828, 15.934], [-3.799, -6.24, 15.94], [-5.075, 2.197, 15.931], [-3.799, -0.214, 15.931], [-2.526, -2.629, 15.944], [-6.353, -1.418, 15.93], [-3.158, 1.591, 17.355], [-1.882, -0.819, 17.391], [-5.715, 0.386, 17.339], [-4.436, -2.022, 17.359], [-3.159, -4.433, 17.391], [-6.992, -3.227, 17.337], [-5.074, -3.826, 18.783], [-3.8, -6.239, 18.794], [-5.075, 2.188, 18.778], [-3.799, -0.213, 18.785], [-2.521, -2.626, 18.79], [-6.35, -1.424, 18.781]]}, "structure_relaxed_in_r2scan": {"lattice_angstrom": [[-5.11, 3.613, 0.0], [-2.555, -7.227, 0.0], [1.379, -1.22, 34.521]], "species": ["Pd", "Pd", "Pd", "Pd", "Pd", "Pd", "Be", "Be", "Be", "Be", "Be", "Be", "Pd", "Pd", "Pd", "Pd", "Pd", "Pd", "N", "N", "N", "N", "N", "B", "B", "B", "B", "B", "N", "N", "B", "B", "N", "N", "N", "B", "B", "B", "N", "N", "N", "N", "N", "B", "B", "B", "B", "B", "B", "N", "B", "B", "B", "B", "N", "N", "N", "N", "B", "N", "N", "B", "B", "N", "B", "B", "N", "N", "N", "N", "N", "N", "N", "B", "B", "B", "B", "B", "N", "N", "N", "N", "N", "B", "B", "B", "B", "B", "N", "N", "N", "N", "N", "B", "B", "B", "B", "B", "N", "N", "N", "N", "N", "B", "B", "B", "B", "B", "N", "N", "N", "N", "N", "B", "B", "B", "B", "B", "N", "N", "N", "N", "N", "B", "B", "B", "B", "B", "N", "B", "B", "B", "B", "N", "N", "B", "N", "N", "N", "B", "N", "N", "B", "N", "B", "B", "N", "B", "B", "B", "B", "B", "B", "N", "N", "N", "N", "N", "B", "B", "N", "B", "B", "N", "B", "N", "N", "N", "B", "B", "B", "B", "B", "N", "N", "N", "N", "N", "Pd", "Pd", "Pd", "Pd", "Pd", "Pd", "Be", "Be", "Be", "Be", "Be", "Be", "Pd", "Pd", "Pd", "Pd", "Pd", "Pd", "Be", "Be", "Be", "Be", "Be", "Be", "Pd", "Pd", "Pd", "Pd", "Pd", "Pd", "Be", "Be", "Be", "Be", "Be", "Be"], "cartesian_positions_angstrom": [[-3.24, -5.993, -14.458], [-1.952, -2.368, -14.446], [-4.504, 2.455, -14.437], [-5.802, -1.163, -14.434], [-4.499, -3.596, -14.425], [-3.253, 0.002, -14.427], [-2.609, -4.187, -13.015], [-6.397, -2.937, -13.013], [-2.628, 1.784, -13.0], [-5.094, 0.669, -13.0], [-1.365, -0.544, -13.014], [-3.867, -1.838, -12.981], [-5.704, -1.142, -11.676], [-4.599, -3.632, -11.628], [-4.575, 2.474, -11.68], [-3.167, 0.042, -11.604], [-3.23, -5.959, -11.637], [-1.931, -2.401, -11.63], [-2.583, -0.948, -9.549], [-5.091, -4.536, -9.542], [-5.105, 2.652, -9.541], [-2.542, -4.562, -9.506], [-5.113, -0.972, -9.521], [-1.288, -1.712, -9.498], [-3.816, 1.937, -9.45], [-3.816, -5.31, -9.486], [-6.395, -1.67, -9.377], [-3.838, -1.678, -9.37], [-1.281, 0.883, -8.332], [-3.827, 0.896, -8.329], [-2.555, 0.012, -8.326], [-2.549, -3.605, -8.321], [-1.278, -2.716, -8.322], [-6.389, -2.737, -8.316], [-3.831, -2.728, -8.302], [-2.56, -7.22, -8.336], [-5.113, 0.026, -8.33], [-5.105, -3.611, -8.322], [-5.111, 2.706, -7.026], [-2.555, -0.904, -7.02], [-5.11, -0.901, -7.019], [-5.109, -4.521, -7.021], [-2.555, -4.521, -7.015], [-3.833, -5.422, -7.025], [-3.832, 1.812, -7.018], [-1.278, -1.803, -7.021], [-6.389, -1.803, -7.007], [-3.832, -1.798, -7.003], [-7.669, -3.616, -5.752], [-3.834, -6.326, -5.752], [-2.554, -0.002, -5.749], [-5.11, 0.0, -5.746], [-2.556, -3.617, -5.748], [-5.108, -3.618, -5.749], [-3.832, 0.903, -5.75], [-1.278, -2.712, -5.748], [-3.833, -2.711, -5.745], [-6.387, -2.716, -5.748], [-3.831, 1.807, -4.469], [-5.111, -0.905, -4.468], [-2.556, -0.904, -4.469], [-6.389, -1.809, -4.47], [-3.831, -5.423, -4.472], [-5.108, 2.71, -4.471], [-3.833, -1.808, -4.468], [-1.277, -1.806, -4.471], [-2.555, -4.516, -4.468], [-5.108, -4.517, -4.47], [-3.832, -2.71, -3.194], [-3.832, 0.903, -3.194], [-1.278, -2.71, -3.194], [-3.832, -6.323, -3.194], [-6.387, -2.71, -3.194], [-2.555, 0.0, -3.194], [-5.11, -3.613, -3.194], [0.0, 0.0, -3.194], [-2.555, -3.613, -3.194], [-5.11, 0.0, -3.194], [-2.555, -0.903, -1.916], [-5.11, -4.517, -1.916], [-5.11, 2.71, -1.916], [-2.555, -4.517, -1.916], [-5.11, -0.903, -1.916], [-3.832, -5.42, -1.916], [-3.832, -1.807, -1.916], [-6.387, -1.807, -1.916], [-1.278, -1.807, -1.916], [-3.832, 1.807, -1.916], [-3.832, -6.323, -0.639], [-3.832, -2.71, -0.639], [-6.387, -2.71, -0.639], [-1.278, -2.71, -0.639], [-3.832, 0.903, -0.639], [-2.555, -3.613, -0.639], [-2.555, 0.0, -0.639], [-5.11, 0.0, -0.639], [-2.555, -7.227, -0.639], [-5.11, -3.613, -0.639], [-2.555, -4.517, 0.639], [-2.555, -0.903, 0.639], [-5.11, -0.903, 0.639], [-5.11, 2.71, 0.639], [-5.11, -4.517, 0.639], [-1.278, -1.807, 0.639], [-3.832, -5.42, 0.639], [-3.832, 1.807, 0.639], [-6.387, -1.807, 0.639], [-3.832, -1.807, 0.639], [-1.278, -2.71, 1.916], [-3.832, -6.323, 1.916], [-3.832, 0.903, 1.916], [-6.387, -2.71, 1.916], [-3.832, -2.71, 1.916], [-2.555, -7.227, 1.916], [-2.555, -3.613, 1.916], [-5.11, -3.613, 1.916], [-5.11, 0.0, 1.916], [-2.555, 0.0, 1.916], [-5.11, 2.71, 3.194], [-2.555, -4.517, 3.194], [-5.11, -4.517, 3.194], [-5.11, -0.903, 3.194], [-2.555, -0.903, 3.194], [-6.387, -1.807, 3.194], [-1.278, -1.807, 3.194], [-3.832, -1.807, 3.194], [-3.832, 1.807, 3.194], [-3.832, -5.42, 3.194], [-3.835, -6.323, 4.467], [-5.11, -3.613, 4.468], [-2.557, -0.001, 4.472], [-2.557, -7.226, 4.47], [-2.556, -3.614, 4.471], [-1.28, -2.708, 4.47], [-3.833, -2.708, 4.469], [-5.113, 0.001, 4.471], [-3.835, 0.904, 4.47], [-6.388, -2.71, 4.467], [-5.111, -4.518, 5.744], [-3.832, -5.422, 5.745], [-2.556, -4.517, 5.747], [-2.557, -0.902, 5.751], [-3.834, 1.803, 5.751], [-5.11, 2.707, 5.748], [-3.833, -1.804, 5.748], [-1.281, -1.807, 5.751], [-5.112, -0.903, 5.749], [-6.39, -1.807, 5.747], [-5.11, -3.604, 7.0], [-2.554, 0.003, 7.027], [-7.667, -3.612, 7.015], [-2.553, -3.606, 7.02], [-5.111, 0.007, 7.021], [-3.831, -6.326, 7.009], [-3.832, 0.9, 7.024], [-6.388, -2.709, 7.016], [-3.832, -2.705, 7.017], [-1.278, -2.71, 7.023], [-3.822, -5.416, 8.307], [-3.832, 1.806, 8.332], [-5.108, -4.543, 8.298], [-3.83, -1.785, 8.329], [-1.285, -1.802, 8.335], [-2.549, -0.918, 8.326], [-6.39, -1.787, 8.33], [-2.554, -4.527, 8.311], [-5.116, 2.683, 8.323], [-5.111, -0.91, 8.327], [-5.118, -3.48, 9.34], [-2.556, -7.107, 9.428], [-2.518, 0.104, 9.506], [-5.11, 0.123, 9.464], [-2.573, -3.533, 9.492], [-1.25, 0.899, 9.519], [-6.381, -2.788, 9.513], [-1.299, -2.753, 9.56], [-3.812, 0.856, 9.542], [-3.858, -2.764, 9.528], [-3.151, -4.817, 11.502], [-1.854, -1.153, 11.51], [-4.335, -2.351, 11.65], [-3.233, 1.229, 11.648], [-5.712, 0.042, 11.656], [-6.91, -3.539, 11.646], [-5.014, -4.21, 12.966], [-2.545, -3.027, 12.964], [-6.295, -1.724, 12.98], [-3.752, -0.583, 12.983], [-5.054, 1.912, 12.986], [-3.833, -6.672, 12.961], [-3.125, 1.236, 14.404], [-4.427, -2.389, 14.404], [-6.978, -3.568, 14.411], [-5.681, 0.048, 14.422], [-3.133, -4.811, 14.377], [-1.874, -1.213, 14.404], [-5.044, -4.196, 15.832], [-3.791, -6.632, 15.82], [-5.047, 1.854, 15.825], [-3.772, -0.571, 15.828], [-2.508, -3.023, 15.828], [-6.328, -1.76, 15.829], [-3.132, 1.23, 17.248], [-1.869, -1.193, 17.25], [-5.687, 0.027, 17.242], [-4.417, -2.387, 17.241], [-3.136, -4.804, 17.247], [-6.972, -3.596, 17.229], [-5.043, -4.177, 18.656], [-3.786, -6.636, 18.665], [-5.056, 1.839, 18.652], [-3.767, -0.575, 18.661], [-2.51, -3.02, 18.656], [-6.321, -1.778, 18.65]]}}, {"contact_face": "(110)", "contact_strains_percent": [4.9, 4.9], "area_angstrom2": 36.9, "formula": "B64Be19N64Pd21", "electron_barrier_eV": 2.37, "hole_barrier_eV": 3.41, "interface_energy_J_per_m2": 3.62, "k_mesh": [6, 4, 1], "largest_force_eV_per_angstrom": 0.171, "relaxation_settled": true, "thickest_mixed_layer_angstrom": 0.0, "contact_atoms": 40, "contact_atoms_over_3.6_angstrom_from_the_semiconductors": 30, "structure_from_the_learned_potential": {"lattice_angstrom": [[5.11, 0.0, 0.0], [0.0, 7.227, 0.0], [-2.16, -0.579, 34.32]], "species": ["Pd", "Be", "Be", "Pd", "Pd", "Be", "Pd", "Pd", "Pd", "Be", "Be", "N", "N", "N", "B", "N", "B", "B", "B", "N", "N", "N", "B", "N", "B", "B", "B", "N", "N", "N", "N", "B", "B", "B", "B", "B", "N", "B", "N", "B", "N", "N", "B", "N", "N", "N", "N", "B", "B", "B", "B", "N", "N", "N", "N", "B", "B", "B", "B", "N", "N", "N", "N", "B", "B", "B", "B", "N", "N", "N", "N", "B", "B", "B", "B", "N", "N", "N", "N", "B", "B", "B", "B", "N", "N", "N", "N", "B", "B", "B", "B", "N", "N", "N", "N", "B", "B", "B", "B", "N", "B", "B", "B", "B", "N", "N", "N", "B", "N", "N", "N", "B", "N", "B", "B", "B", "B", "B", "B", "N", "N", "N", "N", "B", "B", "B", "N", "N", "B", "N", "N", "B", "B", "B", "N", "B", "N", "N", "N", "Be", "Be", "Pd", "Pd", "Pd", "Be", "Pd", "Pd", "Be", "Be", "Pd", "Pd", "Be", "Pd", "Be", "Pd", "Be", "Pd", "Be", "Pd", "Be", "Pd", "Be", "Pd", "Be", "Pd", "Be", "Pd", "Be"], "cartesian_positions_angstrom": [[3.688, 1.149, -13.537], [2.788, 6.032, -13.36], [4.554, 3.454, -13.36], [1.894, 3.479, -13.33], [0.344, 5.982, -13.328], [1.164, 1.088, -13.332], [3.666, 4.772, -11.667], [0.048, 2.017, -11.489], [2.352, 0.154, -11.463], [2.658, 2.547, -11.288], [5.075, 6.95, -11.19], [5.11, 6.23, -9.614], [2.57, 2.65, -9.569], [2.539, 6.233, -9.562], [3.817, 5.471, -9.47], [0.019, 2.656, -9.463], [1.274, 1.886, -9.443], [3.872, 1.895, -9.432], [1.28, 5.558, -9.327], [3.836, 0.843, -8.337], [1.284, 0.848, -8.322], [3.832, 4.475, -8.324], [2.562, 3.602, -8.312], [1.277, 4.479, -8.319], [5.111, 3.614, -8.289], [5.112, -0.019, -8.291], [2.56, -0.022, -8.292], [2.556, 2.694, -7.043], [5.111, 6.308, -7.03], [-0.005, 2.7, -7.016], [2.563, 6.316, -7.017], [1.275, 1.8, -7.004], [3.832, 1.796, -7.004], [3.832, 5.408, -7.004], [1.287, 5.425, -6.986], [0.001, 3.604, -5.734], [3.836, 0.89, -5.746], [2.556, 3.597, -5.746], [1.278, 0.896, -5.745], [2.556, -0.005, -5.732], [1.282, 4.505, -5.749], [3.83, 4.501, -5.746], [0.005, -0.008, -5.739], [-0.005, 6.32, -4.474], [2.559, 6.318, -4.472], [5.105, 2.701, -4.471], [2.554, 2.704, -4.475], [3.828, 1.802, -4.46], [1.277, 1.805, -4.459], [1.278, 5.422, -4.461], [3.833, 5.416, -4.461], [3.832, 4.517, -3.194], [3.832, 0.903, -3.194], [1.278, 4.517, -3.194], [1.278, 0.903, -3.194], [0.0, 0.0, -3.194], [0.0, 3.613, -3.194], [2.555, 0.0, -3.194], [2.555, 3.613, -3.194], [0.0, 6.323, -1.916], [0.0, 2.71, -1.916], [2.555, 6.323, -1.916], [2.555, 2.71, -1.916], [1.278, 1.807, -1.916], [1.278, 5.42, -1.916], [3.832, 1.807, -1.916], [3.832, 5.42, -1.916], [1.278, 0.903, -0.639], [1.278, 4.517, -0.639], [3.832, 0.903, -0.639], [3.832, 4.517, -0.639], [2.555, 3.613, -0.639], [2.555, 7.227, -0.639], [5.11, 3.613, -0.639], [5.11, 7.227, -0.639], [2.555, 2.71, 0.639], [2.555, 6.323, 0.639], [0.0, 2.71, 0.639], [0.0, 6.323, 0.639], [3.832, 5.42, 0.639], [3.832, 1.807, 0.639], [1.278, 5.42, 0.639], [1.278, 1.807, 0.639], [3.832, 4.517, 1.916], [3.832, 0.903, 1.916], [1.278, 4.517, 1.916], [1.278, 0.903, 1.916], [0.0, 0.0, 1.916], [0.0, 3.613, 1.916], [2.555, 0.0, 1.916], [2.555, 3.613, 1.916], [0.0, 6.323, 3.194], [0.0, 2.71, 3.194], [2.555, 6.323, 3.194], [2.555, 2.71, 3.194], [1.278, 1.807, 3.194], [1.278, 5.42, 3.194], [3.832, 1.807, 3.194], [3.832, 5.42, 3.194], [1.277, 4.513, 4.469], [2.554, 3.616, 4.459], [0.003, 3.616, 4.456], [2.555, 0.0, 4.458], [-0.001, -0.003, 4.462], [3.832, 0.897, 4.473], [1.275, 0.896, 4.472], [3.833, 4.508, 4.472], [1.274, 5.412, 5.731], [2.552, 2.706, 5.744], [2.553, 6.312, 5.742], [5.107, 6.314, 5.746], [3.831, 1.808, 5.729], [-0.001, 2.703, 5.738], [1.277, 1.805, 5.73], [3.832, 5.406, 5.743], [2.553, 0.001, 6.978], [5.11, -0.001, 6.998], [0.001, 3.608, 6.997], [2.552, 3.612, 7.003], [1.274, 4.513, 7.014], [3.829, 0.894, 7.007], [1.278, 0.902, 7.024], [3.832, 4.501, 7.04], [1.274, 5.428, 8.286], [1.272, 1.802, 8.287], [3.832, 1.795, 8.28], [-0.005, 6.293, 8.318], [2.548, 6.293, 8.317], [3.833, 5.416, 8.306], [2.555, 2.661, 8.319], [-0.002, 2.654, 8.326], [2.553, 0.14, 9.33], [0.03, 3.707, 9.423], [2.54, 3.696, 9.442], [1.288, 4.468, 9.456], [5.09, 0.064, 9.463], [3.811, 0.825, 9.554], [3.835, 4.46, 9.56], [1.274, 0.82, 9.606], [1.246, 1.543, 11.179], [3.94, 4.391, 11.283], [3.618, 1.996, 11.442], [1.307, 3.829, 11.49], [4.919, 6.62, 11.67], [2.439, 2.909, 13.321], [1.593, 0.598, 13.335], [3.141, 5.322, 13.313], [0.68, 5.283, 13.328], [4.017, 0.648, 13.366], [4.936, 2.969, 13.536], [1.537, 4.184, 15.296], [4.017, 4.217, 15.227], [3.217, 1.752, 15.327], [0.715, 1.703, 15.253], [4.924, 6.563, 15.197], [2.376, 6.574, 15.226], [4.94, 2.982, 17.143], [2.34, 2.989, 17.183], [1.51, 0.525, 17.165], [4.106, 0.515, 17.132], [3.227, 5.367, 17.165], [0.672, 5.362, 17.149], [3.237, 1.762, 18.985], [0.613, 1.802, 19.061], [4.923, 6.556, 19.02], [2.418, 6.524, 19.086], [1.515, 4.161, 19.116], [4.078, 4.153, 19.087]]}, "structure_relaxed_in_r2scan": {"lattice_angstrom": [[5.11, 0.0, 0.0], [0.0, 7.227, 0.0], [-2.072, -0.64, 34.256]], "species": ["Pd", "Be", "Be", "Pd", "Pd", "Be", "Pd", "Pd", "Pd", "Be", "Be", "N", "N", "N", "B", "N", "B", "B", "B", "N", "N", "N", "B", "N", "B", "B", "B", "N", "N", "N", "N", "B", "B", "B", "B", "B", "N", "B", "N", "B", "N", "N", "B", "N", "N", "N", "N", "B", "B", "B", "B", "N", "N", "N", "N", "B", "B", "B", "B", "N", "N", "N", "N", "B", "B", "B", "B", "N", "N", "N", "N", "B", "B", "B", "B", "N", "N", "N", "N", "B", "B", "B", "B", "N", "N", "N", "N", "B", "B", "B", "B", "N", "N", "N", "N", "B", "B", "B", "B", "N", "B", "B", "B", "B", "N", "N", "N", "B", "N", "N", "N", "B", "N", "B", "B", "B", "B", "B", "B", "N", "N", "N", "N", "B", "B", "B", "N", "N", "B", "N", "N", "B", "B", "B", "N", "B", "N", "N", "N", "Be", "Be", "Pd", "Pd", "Pd", "Be", "Pd", "Pd", "Be", "Be", "Pd", "Pd", "Be", "Pd", "Be", "Pd", "Be", "Pd", "Be", "Pd", "Be", "Pd", "Be", "Pd", "Be", "Pd", "Be", "Pd", "Be"], "cartesian_positions_angstrom": [[3.645, 1.219, -13.485], [2.722, 6.123, -13.385], [4.527, 3.539, -13.36], [1.849, 3.538, -13.311], [0.314, 6.093, -13.285], [1.151, 1.158, -13.306], [3.606, 4.847, -11.685], [0.027, 2.135, -11.493], [2.324, 0.212, -11.416], [2.635, 2.624, -11.255], [5.004, 7.02, -11.139], [5.106, 6.288, -9.582], [2.566, 2.675, -9.545], [2.53, 6.277, -9.545], [3.81, 5.477, -9.548], [0.02, 2.667, -9.456], [1.281, 1.884, -9.473], [3.865, 1.898, -9.47], [1.271, 5.598, -9.336], [3.835, 0.874, -8.318], [1.282, 0.879, -8.306], [3.831, 4.511, -8.325], [2.566, 3.623, -8.337], [1.275, 4.517, -8.313], [5.106, 3.64, -8.322], [5.109, 0.005, -8.308], [2.555, 0.006, -8.313], [2.556, 2.713, -7.028], [5.108, 6.322, -7.022], [0.003, 2.717, -7.014], [2.559, 6.327, -7.015], [1.278, 1.812, -7.02], [3.837, 1.814, -7.019], [3.829, 5.421, -7.026], [1.282, 5.434, -6.998], [-0.001, 3.612, -5.744], [3.834, 0.902, -5.747], [2.558, 3.611, -5.75], [1.277, 0.904, -5.746], [2.556, 0.002, -5.745], [1.279, 4.518, -5.747], [3.833, 4.516, -5.749], [0.001, 0.001, -5.747], [-0.003, 6.325, -4.47], [2.559, 6.326, -4.469], [5.112, 2.709, -4.467], [2.557, 2.71, -4.47], [3.834, 1.808, -4.47], [1.281, 1.808, -4.469], [1.279, 5.425, -4.467], [3.832, 5.419, -4.47], [3.832, 4.517, -3.194], [3.832, 0.903, -3.194], [1.278, 4.517, -3.194], [1.278, 0.903, -3.194], [0.0, 0.0, -3.194], [0.0, 3.613, -3.194], [2.555, 0.0, -3.194], [2.555, 3.613, -3.194], [0.0, 6.323, -1.916], [0.0, 2.71, -1.916], [2.555, 6.323, -1.916], [2.555, 2.71, -1.916], [1.278, 1.807, -1.916], [1.278, 5.42, -1.916], [3.832, 1.807, -1.916], [3.832, 5.42, -1.916], [1.278, 0.903, -0.639], [1.278, 4.517, -0.639], [3.832, 0.903, -0.639], [3.832, 4.517, -0.639], [2.555, 3.613, -0.639], [2.555, 7.227, -0.639], [5.11, 3.613, -0.639], [5.11, 7.227, -0.639], [2.555, 2.71, 0.639], [2.555, 6.323, 0.639], [0.0, 2.71, 0.639], [0.0, 6.323, 0.639], [3.832, 5.42, 0.639], [3.832, 1.807, 0.639], [1.278, 5.42, 0.639], [1.278, 1.807, 0.639], [3.832, 4.517, 1.916], [3.832, 0.903, 1.916], [1.278, 4.517, 1.916], [1.278, 0.903, 1.916], [0.0, 0.0, 1.916], [0.0, 3.613, 1.916], [2.555, 0.0, 1.916], [2.555, 3.613, 1.916], [0.0, 6.323, 3.194], [0.0, 2.71, 3.194], [2.555, 6.323, 3.194], [2.555, 2.71, 3.194], [1.278, 1.807, 3.194], [1.278, 5.42, 3.194], [3.832, 1.807, 3.194], [3.832, 5.42, 3.194], [1.278, 4.517, 4.465], [2.554, 3.613, 4.469], [0.001, 3.616, 4.468], [2.556, 0.003, 4.466], [-0.002, -0.0, 4.47], [3.834, 0.905, 4.469], [1.275, 0.903, 4.47], [3.832, 4.513, 4.468], [1.276, 5.418, 5.742], [2.552, 2.71, 5.746], [2.556, 6.322, 5.744], [5.11, 6.322, 5.748], [3.833, 1.811, 5.743], [0.001, 2.712, 5.746], [1.276, 1.807, 5.746], [3.835, 5.417, 5.747], [2.558, 0.011, 6.996], [5.105, -0.001, 7.026], [0.004, 3.621, 7.019], [2.551, 3.617, 7.021], [1.279, 4.524, 7.01], [3.834, 0.904, 7.01], [1.275, 0.9, 7.021], [3.83, 4.516, 7.024], [1.271, 5.448, 8.318], [1.276, 1.807, 8.308], [3.83, 1.813, 8.308], [-0.004, 6.318, 8.325], [2.552, 6.322, 8.311], [3.843, 5.429, 8.331], [2.556, 2.684, 8.307], [0.003, 2.678, 8.314], [2.548, 0.174, 9.336], [0.031, 3.702, 9.463], [2.555, 3.693, 9.47], [1.293, 4.476, 9.453], [5.083, 0.057, 9.55], [3.804, 0.861, 9.539], [3.842, 4.481, 9.54], [1.275, 0.861, 9.586], [1.182, 1.579, 11.152], [3.924, 4.422, 11.237], [3.625, 1.993, 11.429], [1.318, 3.913, 11.486], [4.947, 6.634, 11.692], [2.461, 2.951, 13.302], [1.639, 0.652, 13.307], [3.174, 5.318, 13.29], [0.745, 5.311, 13.375], [4.048, 0.666, 13.388], [4.968, 2.986, 13.496], [1.577, 4.191, 15.285], [4.062, 4.229, 15.209], [3.252, 1.783, 15.303], [0.744, 1.743, 15.231], [4.955, 6.583, 15.171], [2.424, 6.59, 15.176], [4.974, 3.003, 17.136], [2.39, 2.998, 17.166], [1.553, 0.544, 17.115], [4.137, 0.554, 17.1], [3.263, 5.386, 17.139], [0.713, 5.381, 17.125], [3.273, 1.77, 18.961], [0.67, 1.802, 19.026], [4.964, 6.59, 18.969], [2.456, 6.549, 19.06], [1.564, 4.177, 19.092], [4.117, 4.187, 19.077]]}}], "notes_on_the_results": {"notes": ["the relaxation of cell 1 stopped before it had settled, so those values aren't a fully relaxed interface's", "the search could add or remove atoms at the chemical potentials given, as if from a reservoir, and the interface energy includes what that gained; had the two crystals been their only source, with pure elements left over, the same cells would give 4.20 J/m², or less if those elements reacted in turn"]}, "run_times": ["structure search with the learned potential PET-MAD, 2 runs (168 to 214 atoms): 1,107 to 1,327 s each on 16 vCPUs (AMD EPYC).", "r²SCAN relaxation in our DFT code, 2 runs (168 to 214 atoms): 531 to 565 s each on 16 vCPUs (Intel Xeon).", "r²SCAN single point in our DFT code (214 atoms): 785 s on 16 vCPUs (Intel Xeon).", "r²SCAN single point in our DFT code (168 atoms): 133 s on 16 vCPUs (Intel Xeon)."]}